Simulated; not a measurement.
{"formula": "MgZr4In", "space_group": "Cmmm", "property": "orbital make-up of the electronic states", "method": {"name": "r²SCAN, with Löwdin's projections of the states", "program": "our DFT code", "known_error": "In our tests on 61 crystals, our DFT code and VASP agreed within 0.05 eV on a centre and 1 point on a share nine times in ten, but another choice of orbitals often changes a share by 10 to 60% of itself, and typically moves a centre by 0.1 eV, or by 0.3 for an early metal's d and 0.7 for a metal's p."}, "notes": ["Our DFT code projects the states on free atoms' orbitals, made orthogonal by Löwdin's method, and our own script averages over energy, so counts and shares are approximate.", "A shell's centre is the mean energy of the middle 80% of its filled states, over all its element's atoms, and its marks are the means around their 10% and 90% points. Its count includes its share of the bonds, so a formally empty shell has one too.", "Energies are from the Fermi level, and states are counted down to −17 eV. A shell may have gaps between its marks, so its centre is a mean and needn't be a level. Weight in a distant band can pull a mark far out, and the centre too.", "Densities of states are of both spins, and are converged to about 5%, except beside narrow peaks and in dips. Those at the Fermi level are averaged over about 0.1 eV, so beside a steep edge they take in its tail.", "The rest of the states lies in shells that aren't named, such as most elements' outer s, or in no orbital, as between the atoms. Most metals' empty p shells aren't projected on, so their neighbours' counts and shares take in part of that weight.", "These states are calculated without spin–orbit coupling, which would split In 5p."], "structure": {"cell": {"a": 4.392, "b": 14.214, "c": 4.354}, "sites": [["Mg", "2a", 0, 0, 0], ["Zr", "4i", 0, 0.3315, 0], ["Zr", "4j", 0, 0.1694, 0.5], ["In", "2c", 0.5, 0, 0.5]], "relaxed_in": "r²SCAN", "starting_structure": "a calculated one from the Alexandria database"}, "values": {"filled_shells": {"Zr 4d": {"electrons_per_atom": 3.1, "centre_eV": -1.39, "lower_mark_eV": -2.9, "upper_mark_eV": -0.3}, "In 5s": {"electrons_per_atom": 1.3, "centre_eV": -5.94, "lower_mark_eV": -7.2, "upper_mark_eV": -3.0}, "In 5p": {"electrons_per_atom": 2.9, "centre_eV": -2.14, "lower_mark_eV": -4.3, "upper_mark_eV": -0.4}}, "states_at_the_fermi_level_per_eV_per_atom": 0.82, "mean_states_per_eV_per_atom_in_ranges_from_the_fermi_level": {"−1.5 to 0 eV": 1.01, "−0.3 to 0 eV": 0.84, "0 to 0.3 eV": 0.86, "0 to 1.5 eV": 0.78}, "shares_at_the_fermi_level_percent": {"Zr 4d": 76, "In 5p": 14, "In 5s": 1, "the rest": 9}, "states_at_the_fermi_level_per_eV_per_atom_of_its_element": {"Zr 4d": 0.93, "In 5s": 0.033, "In 5p": 0.71}}, "ground_state": {"method": "r²SCAN", "program": "our DFT code", "energy_above_hull_meV_per_atom": 32, "magnetic_order": "none"}, "notes_on_the_results": {"notes": ["Within 1.5 eV of the Fermi level the density of states, per eV and atom and averaged over about 0.1 eV, is highest (1.16) at −1.30 eV. Within 1.5 eV of the Fermi level it is lowest (0.59) at +1.20 eV."]}, "run_times": {"this_property": ["Our DFT code, r²SCAN single point with density of states (6 atoms, 648 k-points, 3,840-point k-mesh for the density of states): 24 s on 16 vCPUs (AMD EPYC)."]}}